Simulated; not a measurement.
{"reaction": "[Pb(OiPr)2]2 → 2 Pb(OiPr)2", "what": "Splitting the dimer of diisopropoxolead, in the gas", "ligands": {"OiPr": "isopropoxo"}, "about": "Each species is calculated as one uncharged molecule in vacuum, in its lowest form found, whatever its form in a real solid, liquid or vapour. Molecules are chosen to fill series, and some have never been made.", "series": ["Splitting the dimer of M(OiPr)2, in the gas", "Splitting the dimer of PbZ2, in the gas"], "method": {"program": "The DFT code, in Gaussian basis sets, with all electrons and scalar relativity (X2C).", "structures": "Shapes, conformers and spins were searched with the learned potential OrbMol-v2. The lowest few of each spin were then relaxed in PBE0-D3(BJ), which also gave the harmonic vibrations. That used x2c-TZVPPall on C and H, and the energies' basis on other atoms.", "energies": "Single points on those structures, each with a search for lower electronic states, in x2c-TZVPPall (quadruple zeta from K on) with added diffuse functions, and with no counterpoise correction. Open shells are unrestricted, and so is a singlet where that lowers it. Each species has the spin that is lowest in ωB97M-V, which is the main method. ωB97M(2) is a double hybrid.", "thermal_terms": "An ideal gas at 1 bar, of rigid rotors with PBE0-D3(BJ)'s unscaled harmonic vibrations. The entropy of modes under about 100 cm⁻¹ is damped by Grimme's formula. Only one conformer counts, so entropies and free energies of floppy molecules are rough. All the methods share these terms, and the spin–orbit shift.", "charges_and_bond_orders": "Intrinsic charges and spin populations come from the DFT code's own form of intrinsic atomic orbitals, and bond orders are Wiberg–Mayer indices in similar orbitals.", "spin_orbit_coupling": "Its shift is that of self-consistent two-component PBE0, in a triple-zeta basis with spin–orbit core potentials on heavy atoms. A light degenerate radical has its first-order lowering instead, and a free F, Cl or Br atom has its hydride's shift plus that lowering (an atom's from the DFT code's built-in PBE atom)."}, "check_against_measurements": "This reaction counts as unchecked, as the check had too few cases like it. On 20 measured enthalpies of splitting dimers (halides of Li, Na, K, Al, Ga, In, Sn and Fe, and Al2Me6), ωB97M-V is off by a mean of 5 kJ/mol (3.1%), and passes the marks that were set beforehand.", "check_of_the_search": "Of 139 random reactions that were searched again, with 2.5 times the effort and other random starts, 0 of 263 species and 2 of 32 saddles came out over 4 kJ/mol lower. The largest fall in a barrier was 41 kJ/mol (13%). The reaction enthalpies moved by a mean of 0.1 kJ/mol (0.04%). That leaves out 1 whose repeat hadn't ended.", "products_less_reactants": {"enthalpy_at_298_K_kJ_per_mol": {"ωB97M-V": 187.3, "PBE0-D3(BJ)": 175.1, "r²SCAN-D4": 174.8, "ωB97M(2)": 179.9}, "agreement": "The 4 values agree on its sign. They span 12 kJ/mol, or 7% of ωB97M-V's.", "its_parts_kJ_per_mol": {"ωB97M-V electronic energy": 198.8, "spin–orbit shift": -6.9, "PBE0-D3(BJ) zero-point energy": -3.8, "heating to 298 K": -0.8}, "PBE0-D3(BJ)_entropy_at_298_K_J_per_mol_K": 232, "ωB97M-V_Gibbs_energy_at_1_bar_kJ_per_mol": {"298 K": 118, "500 K": 70, "700 K": 22}, "D3(BJ)_dispersion's_part_of_PBE0's_value_kJ_per_mol": 45.6}, "ceilings_on_the_rate": {"method": "A rough ceiling, as no path was searched: the equilibrium constant, times the rate at which the two products would rejoin if every collision of hard spheres 5 Å across did so, and at most kT/h. A barrier to rejoining, a change of spin or the need to line up makes the real rate lower, perhaps by powers of ten. It's the forward rate alone, in the high-pressure limit, so a small molecule at a reactor's pressure can be far slower, and a surface far faster. The rates aren't checked against measurements, and an error of 10 kJ/mol changes one 8-fold at 300 °C. The methods share their entropies, whose error can be tenfold too, and isn't in the spread.", "200 °C": {"log10_of_the_rate_per_s": {"ωB97M-V": 0.8, "PBE0-D3(BJ)": 2.1, "r²SCAN-D4": 2.1, "ωB97M(2)": 1.6}, "spread_across_methods_in_powers_of_ten": 1.4, "in_ωB97M-V": {"set_by": "the products' parting", "ΔH_kJ_per_mol": 184, "log10_of_the_prefactor_of_exp(−ΔH/RT)_per_s": 21.1}}, "300 °C": {"log10_of_the_rate_per_s": {"ωB97M-V": 4.4, "PBE0-D3(BJ)": 5.5, "r²SCAN-D4": 5.5, "ωB97M(2)": 5.0}, "spread_across_methods_in_powers_of_ten": 1.1, "in_ωB97M-V": {"set_by": "the products' parting", "ΔH_kJ_per_mol": 183, "log10_of_the_prefactor_of_exp(−ΔH/RT)_per_s": 21.0}}, "400 °C": {"log10_of_the_rate_per_s": {"ωB97M-V": 6.9, "PBE0-D3(BJ)": 7.8, "r²SCAN-D4": 7.8, "ωB97M(2)": 7.5}, "spread_across_methods_in_powers_of_ten": 1.0, "in_ωB97M-V": {"set_by": "the products' parting", "ΔH_kJ_per_mol": 181, "log10_of_the_prefactor_of_exp(−ΔH/RT)_per_s": 20.9}}}, "species": [{"species": "[Pb(OiPr)2]2", "name": "diisopropoxolead dimer", "formula": "C12H28O4Pb2", "spin": "singlet", "starts_relaxed": {"by the learned potential": 80, "by DFT, until clearly higher": 3}, "in_PBE0-D3(BJ)": {"bonds_to_the_centre": [{"ligand": "OiPr", "count": 2, "binds": "bridging", "distances_Å": {"Pb–O": [2.285, 2.286]}, "sum_of_those_bonds'_orders": 0.9, "ligand's_intrinsic_charge_e": -0.43}, {"ligand": "OiPr", "count": 2, "distances_Å": {"Pb–O": 2.101}, "bond_order": 0.74, "relaxed_force_constant_N_per_m": 214, "ligand's_intrinsic_charge_e": -0.53}], "angles_degrees": {"O–Pb–O": [73, 93, 95]}, "distance_between_the_centres_Å": 3.664, "bond_order_between_the_centres": 0.04, "centre's_charge_e": {"intrinsic": 0.95, "Bader": 1.3}, "dipole_moment_D": 0.01, "highest_filled_level_eV": -6.68, "orbital_gap_eV": 5.56, "zero_point_energy_kJ_per_mol": 1024.8, "entropy_at_298_K_J_per_mol_K": 742, "strongest_harmonic_infrared_bands_[cm⁻¹,km/mol]": [[986, 164], [1151, 224], [1167, 200], [3040, 167], [3122, 196]], "atoms_Å": "Pb 0.000 0.000 0.000; C -1.625 -2.974 -3.105; C -0.792 -2.477 -1.939; C 0.683 -2.762 -2.161; O -0.992 -1.087 -1.749; H -2.692 -2.846 -2.904; H -1.451 -4.037 -3.279; H -1.359 -2.432 -4.016; H -1.120 -3.015 -1.037; H 0.857 -3.834 -2.276; H 1.289 -2.419 -1.319; H 1.037 -2.253 -3.059; C 1.340 1.122 -3.576; C 0.670 1.861 -2.429; C 0.975 3.348 -2.469; O 1.089 1.338 -1.199; H 1.074 0.065 -3.546; H 2.425 1.208 -3.487; H 1.036 1.530 -4.544; H -0.422 1.741 -2.552; H 0.477 3.863 -1.645; H 0.644 3.798 -3.409; H 2.051 3.508 -2.366; Pb -2.962 -0.003 -2.157; C -1.325 2.977 0.933; C -2.177 2.471 -0.215; C -3.649 2.747 0.034; O -1.972 1.081 -0.404; H -0.262 2.853 0.715; H -1.502 4.040 1.106; H -1.573 2.438 1.852; H -1.870 3.006 -1.125; H -3.828 3.819 0.142; H -4.269 2.392 -0.793; H -3.983 2.244 0.943; C -4.313 -1.134 1.412; C -3.644 -1.873 0.265; C -3.958 -3.359 0.298; O -4.055 -1.343 -0.965; H -4.038 -0.079 1.387; H -5.398 -1.211 1.318; H -4.016 -1.547 2.379; H -2.552 -1.760 0.390; H -3.460 -3.873 -0.525; H -3.634 -3.813 1.238; H -5.034 -3.511 0.190"}}, {"species": "Pb(OiPr)2", "name": "diisopropoxolead", "formula": "C6H14O2Pb", "spin": "singlet", "spins_tried": ["singlet", "triplet"], "starts_relaxed": {"by the learned potential": 38, "by DFT, until clearly higher": 6}, "in_PBE0-D3(BJ)": {"bonds_to_the_centre": [{"ligand": "OiPr", "count": 1, "distances_Å": {"Pb–O": 2.09}, "bond_order": 0.79, "relaxed_force_constant_N_per_m": 241, "ligand's_intrinsic_charge_e": -0.5}, {"ligand": "OiPr", "count": 1, "distances_Å": {"Pb–O": 2.067}, "bond_order": 0.86, "relaxed_force_constant_N_per_m": 258, "ligand's_intrinsic_charge_e": -0.47}], "angles_degrees": {"O–Pb–O": [94]}, "centre's_charge_e": {"intrinsic": 0.96, "Bader": 1.23}, "dipole_moment_D": 2.7, "highest_filled_level_eV": -7.11, "orbital_gap_eV": 5.07, "zero_point_energy_kJ_per_mol": 510.5, "entropy_at_298_K_J_per_mol_K": 487, "strongest_harmonic_infrared_bands_[cm⁻¹,km/mol]": [[996, 128], [1153, 214], [1162, 93], [3042, 97], [3126, 153]], "atoms_Å": "Pb 0.000 0.000 0.000; C 3.592 1.958 -0.119; C 2.472 1.644 0.857; C 2.949 1.715 2.297; O 1.971 0.357 0.595; H 4.389 1.220 -0.015; H 3.227 1.918 -1.147; H 4.010 2.951 0.061; H 1.685 2.409 0.725; H 2.129 1.499 2.984; H 3.349 2.704 2.534; H 3.734 0.973 2.462; C 1.091 -4.145 0.675; C 1.451 -2.740 0.230; C 2.360 -2.749 -0.987; O 0.251 -2.051 -0.060; H 1.986 -4.713 0.936; H 0.568 -4.670 -0.128; H 0.435 -4.112 1.545; H 1.985 -2.235 1.045; H 1.847 -3.212 -1.833; H 3.276 -3.310 -0.787; H 2.641 -1.729 -1.255"}}], "notes_on_the_results": {"remarks": ["The dimer is bridged by 2 OiPr."]}, "run_times": ["search over shapes, conformers and spins, with the learned potential OrbMol-v2, 2 runs (23 to 46 atoms): 219 to 1,196 s each on 4 vCPUs (AMD EPYC).", "PBE0-D3(BJ) relaxations and vibrations, in the DFT code (46 atoms): 862 s on 32 vCPUs (AMD EPYC).", "single points in four functionals, with PBE0's charges and bond orders, in the DFT code (46 atoms): 376 s on 32 vCPUs (AMD EPYC).", "PBE0-D3(BJ) relaxations and vibrations, in the DFT code (23 atoms): 1,089 s on 8 vCPUs (AMD EPYC).", "single points in four functionals, with PBE0's charges and bond orders, in the DFT code (23 atoms): 226 s on 8 vCPUs (AMD EPYC).", "PBE0 single points without and with spin–orbit coupling, in the DFT code (46 atoms): 85 s on 16 vCPUs (Intel Xeon).", "PBE0 single points without and with spin–orbit coupling, in the DFT code (23 atoms): 18 s on 8 vCPUs (AMD EPYC)."]}